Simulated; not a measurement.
{"step": "CH2CCHC* → CH2C* + CHC*", "covered_by": "N*, 4 in the cell, or 3.9 a nm²", "face": "Ir(111)", "about": "Part of a network of reactions for the thermal atomic layer deposition of Ir on itself. The slab was cut from the crystal at rev-vdW-DF2's lattice (a = 3.859 Å), and is 11.1 Å thick, with its lowest 67% of atoms held. In rev-vdW-DF2's tests of this slab with Cl, CO and an adatom, a finer k-mesh than the energies' moved an energy of adsorption by up to 0.02 eV (1.0%), a wider cell (where the site was the same) by 0.05 eV (2.3%), and more held layers by 0.06 eV (2.9%), where the percentages are of those energies' mean size.", "method": "Plane-wave PAW DFT in our DFT code. rev-vdW-DF2 made the structures and vibrations, from starts that learned potentials proposed, and r²SCAN+rVV10, optB88-vdW and RPBE are single points on those structures. optB88-vdW is close kin to rev-vdW-DF2, so their agreement shows little. RPBE has no dispersion, so it binds large fragments too weakly, to the slab and to each other. A star marks what is adsorbed. Energies are electronic, with no zero-point energy unless they say so. PET-MAD ran with D3 dispersion. The slab is Ir96, with its lowest 64 atoms held, in a cell of 1.03 nm² by 27.5 Å, with a dipole correction. Its k-mesh is 2×2 shifted for structures and 3×3 shifted for energies, which are extrapolated from a Gaussian smearing of 0.2 eV. Each energy had a search for lower electronic states. rev-vdW-DF2's also tested for a magnet, and the other methods have spin only where it found one. In a bond or a structure the slab's atoms are marked (s) and the layer's (l), and z is from the slab's highest atom under the layer alone. Atoms count as bonded within 1.22 times the sum of their covalent radii plus 0.1 Å, and hollows of different stacking aren't told apart. Wavenumbers are with the slab held still, so by the reduced mass the stretch of a bond to one of its atoms is too low, by up to about half where that atom is much the lighter. The layer is held still too, so the stretch of a heavy atom's bond to one of its light atoms can be several times too low. The layer's copies are spectators, and whatever the equation names is added to them. Every structure has that same count, which stay whole on the slab but are arranged anew, and its energy is taken against the layer alone, as its own search arranged it, which needn't be the lowest way. What is added can squeeze the spectators into the rest of a small cell, which can cost more than on a wide face at this coverage. Only a metal atom that is added, bare or in a complex, may bond to spectators, and not if one of its ligands is their like. Any other bond to one counts as another species, and so as another step. Whether such a layer would form, or last at a process's temperature, isn't tested here. Each reactant and product is at its lowest found, in a cell of its own with the whole layer.", "the_layer_alone_in_rev-vdW-DF2": {"copies_by_their_bonds": {"N to 3 Ir": 4}}, "search": "The learned potential PET-MAD began 18 scans and 40 guesses with the bonds half made, tried tops in 64 further arrangements of the spectators, and refined the lowest. DFT tried 3 of its lowest paths, and a lower one may exist. Moves between sites, of the spectators too, are taken to be faster than the step.", "known_errors": ["Against 15 barriers of small molecules on Ru, Rh, Ir and NiAl, derived from measurements (three are those of functionals that match molecular beams, one of them RPBE), the mean absolute error was 0.41 eV (46% of the mean size) in rev-vdW-DF2, 0.50 (55%) in r²SCAN+rVV10, 0.35 (39%) in optB88-vdW and 0.16 (18%) in RPBE. On average rev-vdW-DF2 put the 7 from the gas 0.56 eV (77%) too low, the 5 splittings on the surface 0.29 eV (31%) too low and the 3 recombinations 0.28 eV (22%) too high. In rev-vdW-DF2, 29 differences between them of over 0.2 eV (0.87 on average) were 58% off, and 86% had the right sign. So rev-vdW-DF2 missed our pass mark (0.2 eV and 25%, with differences under 50% off and 85% right in sign). RPBE met it. Trends between faces are barely tested. No measured case had a halogen, a precursor or a large ligand, or was on Mo or a silicide.", "That check is of clean faces. Among spectators only two values were checked, water's binding among O on Ru and CO's barrier to burning among O on Rh (with 0.44 of a layer, against the measured 0.5), and the mean absolute error was 0.18 eV (20% of the mean size) in rev-vdW-DF2, 0.33 (37%) in r²SCAN+rVV10, 0.18 (21%) in optB88-vdW and 0.27 (30%) in RPBE. These are too few for a pass.", "A lower arrangement may exist. A fragment that is no step's reactant has seldom had such a start.", "Of 161 random states and tops on covered faces, a search twice as long from another seed found one lower by over 0.1 eV for 29 (18%), by 1.12 eV at most, and only a higher one for 25. It found one for 1 of the 2 that had none.", "In 14 random cases with no spin in the narrower cells, VASP's r²SCAN+rVV10 gave the saddles' heights over their two ends within 0.008 eV of this program's on average (1.0% of their mean size), and 0.04 eV at worst."], "outcome": "The top is a saddle that was converged on DFT's forces, with a negative curvature along its mode. DFT relaxations from its two sides gave the structures before and after it. Those could stop at 0.05 eV/Å, so either may be a shelf and no true minimum.", "top_above_the_reactants_eV": {"covered": {"rev-vdW-DF2": 1.46, "r²SCAN+rVV10": 1.51, "optB88-vdW": 1.46, "RPBE": 1.46, "range": "0.05 eV, 3% of their mean size (0.05 eV without RPBE)"}, "clean": {"rev-vdW-DF2": 1.46, "r²SCAN+rVV10": 1.49, "optB88-vdW": 1.48, "RPBE": 1.47}}, "top_above_the_products_eV": {"covered": {"rev-vdW-DF2": 1.01, "r²SCAN+rVV10": 1.15, "optB88-vdW": 1.01, "RPBE": 1.06, "range": "0.14 eV, 13% of their mean size (0.14 eV without RPBE)"}, "clean": {"rev-vdW-DF2": 1.16, "r²SCAN+rVV10": 1.3, "optB88-vdW": 1.16, "RPBE": 1.22}}, "reaction_energy_eV": {"covered": {"rev-vdW-DF2": 0.45, "r²SCAN+rVV10": 0.36, "optB88-vdW": 0.46, "RPBE": 0.4, "range": "0.10 eV, 24% of their mean size (0.10 eV without RPBE)", "signs": "agree"}, "clean": {"rev-vdW-DF2": 0.3, "r²SCAN+rVV10": 0.19, "optB88-vdW": 0.32, "RPBE": 0.24}}, "rise_of_the_top_from_the_clean_face_eV": {"rev-vdW-DF2": 0.83, "r²SCAN+rVV10": 0.87, "optB88-vdW": 0.8, "RPBE": 0.85, "range": "0.07 eV, 8% of their mean size (0.07 eV without RPBE)", "signs": "agree"}, "rates": {"about": "By transition-state theory, at kT/h over the highest in free energy of the top and the two sides, with no tunnelling, diffusion or count of equivalent paths. Where two fragments meet, a constant is per site, and is to be multiplied by both coverages. The adsorbate's atoms vibrate harmonically on a rigid slab, with imaginary modes and those under 50 cm⁻¹ raised to that, which understates the entropy of what is loosely bound. They leave out the layer's own vibrations and the entropy of its arrangements.", "°C": [200, 300, 400], "forward": {"rev-vdW-DF2_zero_point_change_to_the_top_eV": -0.11, "rev-vdW-DF2_prefactor_over_the_top_at_300_°C_per_s": "2.5e+13", "log10_rate_constant_per_s": {"rev-vdW-DF2": [-1.0, 1.6, 3.4], "r²SCAN+rVV10": [-1.6, 1.1, 3.0], "optB88-vdW": [-1.1, 1.5, 3.4], "RPBE": [-1.1, 1.6, 3.4], "range": [0.6, 0.5, 0.4], "range_without_RPBE": [0.6, 0.5, 0.4]}}, "backward": {"rev-vdW-DF2_zero_point_change_to_the_top_eV": -0.03, "rev-vdW-DF2_prefactor_over_the_top_at_300_°C_per_s": "5.3e+12", "log10_rate_constant_per_s": {"rev-vdW-DF2": [2.3, 4.1, 5.4], "r²SCAN+rVV10": [0.7, 2.8, 4.3], "optB88-vdW": [2.3, 4.2, 5.5], "RPBE": [1.7, 3.7, 5.0], "range": [1.6, 1.4, 1.2], "range_without_RPBE": [1.6, 1.4, 1.2]}}}, "in_rev-vdW-DF2": {"apart": {"CH2CCHC*": "C to 3 Ir; C to 1 Ir (×2); C to 2 Ir", "CH2C*": "C to 3 Ir; C to 1 Ir", "CHC*": "C to 3 Ir; C to 2 Ir"}, "along_the_path": {"before": {"eV_against_the_top_on_the_structures_mesh": -1.46, "parting_C2–C4_Å": 1.45, "bonded": "C to 3 Ir; C to 1 Ir (×2); C to 2 Ir"}, "top": {"eV_against_the_top_on_the_structures_mesh": 0.0, "parting_C2–C4_Å": 2.15, "bonded": "C to 3 Ir (×2); C to 1 Ir (×2)"}, "after": {"eV_against_the_top_on_the_structures_mesh": -0.72, "parting_C2–C4_Å": 3.11, "bonded": "C to 3 Ir (×2); C to 2 Ir; C to 1 Ir"}}, "at_the_top": {"bonds_to_the_slab_Å": {"C1–Ir(s)": [1.99, 2.08, 2.22], "C2–Ir(s)": [2.11], "C4–Ir(s)": [1.99, 2.09, 2.14], "C5–Ir(s)": [2.18]}, "own_bonds_Å": {"C1–C2": 1.34, "C2–H3": 1.08, "C4–C5": 1.42, "C5–H6": 1.09, "C5–H7": 1.09}, "bader_charge_e": -0.56, "bader_charges_e": {"C1": -0.3, "C2": -0.16, "H3": 0.15, "C4": -0.33, "C5": -0.07, "H6": 0.08, "H7": 0.07}, "work_function_eV": {"the_layer_alone": 5.93, "with_it": 5.19}, "wavenumbers_cm-1": "407i 229 272 298 342 366 401 452 480 496 583 739 880 929 978 1221 1395 1404 3001 3084 3172", "to_the_nearest_spectators_Å": ["H6–N(l) 2.83", "H7–N(l) 2.94", "C4–N(l) 3.14"], "structure_Å": "C1 0.00 0.00 1.35; C2 -1.04 0.43 2.06; H3 -1.58 0.25 2.99; C4 -1.52 2.41 1.37; C5 -2.57 3.00 2.13; H6 -2.38 3.97 2.60; H7 -3.29 2.36 2.65; Ir(s) -0.17 -1.55 -0.04; Ir(s) -1.65 0.78 0.07; Ir(s) 1.24 0.75 -0.02; Ir(s) -2.97 3.19 0.00; Ir(s) -0.22 3.17 0.07; N(l) -2.92 6.31 1.12; N(l) -5.67 1.60 1.10; N(l) 1.25 3.88 1.21"}}, "run_times": ["a search for a fragment's layers with the learned potential PET-MAD (116 atoms): 1,474 s on 16 vCPUs (AMD EPYC).", "anneals by molecular dynamics, and relaxations with a learned potential, and not DFT (100 atoms): 90 s on one shared H100.", "relaxations with a learned potential, and not DFT (100 atoms): 1 s on one shared H100.", "rev-vdW-DF2 relaxation of a slab in our DFT code, 4 runs (100 atoms): 60 to 94 s each on 16 vCPUs (AMD EPYC).", "rev-vdW-DF2 single point on a slab in our DFT code, with a search for lower electronic states, 3 runs (100 to 107 atoms): 98 to 566 s each on 16 vCPUs (AMD EPYC, Intel Xeon).", "a search for a fragment's poses with the learned potential PET-MAD (103 atoms): 568 s on 16 vCPUs (Intel Xeon).", "a search for a step's saddles with the learned potential PET-MAD, 2 runs (103 to 107 atoms): 912 to 1,184 s each on 16 vCPUs (Intel Xeon).", "a search for a fragment's poses among spectators with the learned potential PET-MAD (107 atoms): 374 s on 16 vCPUs (Intel Xeon).", "rev-vdW-DF2 search for a saddle and its ends in our DFT code, with the learned potential PET-MAD choosing the steps (107 atoms): 1,301 s on 16 vCPUs (Intel Xeon).", "r²SCAN+rVV10 single point on a slab in our DFT code, with a search for lower electronic states, 2 runs (100 to 107 atoms): 194 to 321 s each on 16 vCPUs (AMD EPYC).", "optB88-vdW single point on a slab in our DFT code, with a search for lower electronic states, 2 runs (100 to 107 atoms): 56 to 286 s each on 16 vCPUs (AMD EPYC, Intel Xeon).", "RPBE single point on a slab in our DFT code, with a search for lower electronic states, 2 runs (100 to 107 atoms): 61 to 65 s each on 16 vCPUs (AMD EPYC).", "rev-vdW-DF2 force constants of an adsorbate by finite differences in our DFT code, 2 runs (107 atoms): 563 to 1,104 s each on 16 vCPUs (AMD EPYC, Intel Xeon)."]}